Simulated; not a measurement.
{"formula": "Ge3TeSe2", "space_group": "P3m1", "property": "large polarons", "method": {"name": "r²SCAN+rVV10, by Fröhlich's model and Feynman's solution of it, from the band masses, the Born charges and the vibrations at Γ, with the response to a field in r²SCAN", "program": "dft", "known_error": "In our tests on six simple semiconductors and halides, the electrons' coupling lay within 20% of the value that follows from measurements in five (listed by Devreese, arXiv:cond-mat/0004497) and was half of it in CuCl (whose measured phonon we took from memory), and holes, edges of d or f bands and compounds of Pb, Bi or Po weren't tested."}, "notes": ["Spin–orbit coupling is left out. Where an edge is made of the levels of Te or Se, other than s levels, it can change that carrier's mass severalfold, and the other values change with the mass.", "Masses are in electron masses, at the polar phonons' energy from each band edge, and α is the Fröhlich coupling. The model leaves out short-range forces, which can trap a carrier whatever its α.", "Here k is in the reciprocal vectors of the cell that is given.", "The remaining notes are on the crystal's structure and ground state.", "Without spin–orbit coupling, a narrow gap in r²SCAN+rVV10 of a compound of Sb, Te, Hg or Tl can be too wide as well as too narrow.", "With spin–orbit coupling a gap in r²SCAN+rVV10 is usually too narrow, so it needn't be nearer the real one than the gap without."], "caution": "Some of these results are doubtful; see the notes after them.", "structure": {"cell": {"a": 4.007, "c": 10.456}, "sites": [["Ge", "1a", 0, 0, 0], ["Ge", "1b", "1/3", "2/3", 0.323], ["Ge", "1c", "2/3", "1/3", 0.6801], ["Te", "1a", 0, 0, 0.4702], ["Se", "1b", "1/3", "2/3", 0.8038], ["Se", "1c", "2/3", "1/3", 0.1246]], "relaxed_in": "r²SCAN+rVV10", "starting_structure": "a calculated one from the Open Quantum Materials Database"}, "values": {"electron_frohlich_coupling": 0.31, "electron_polaron_binding_meV": 6.5, "electron_polaron_mass_m_e": 0.23, "hole_frohlich_coupling": 0.28, "hole_polaron_binding_meV": 5.8, "hole_polaron_mass_m_e": 0.29, "mean_longitudinal_polar_phonon_meV": 21}, "ground_state": {"method": "r²SCAN+rVV10", "program": "dft", "energy_above_hull_meV_per_atom": 55, "magnetic_order": "none"}, "notes_on_the_results": {"notes": ["ε∞ is 28.99 and ε₀ is 76.5, and 1/ε∞ − 1/ε₀, as a mean over directions, is 0.0204. The longitudinal polar modes that screen most lie between 17 and 23 meV.", "Electrons, at L: the conductivity mass is 0.22, and α uses ⟨√m⟩² = 0.33. Summed over the polar modes, α is 0.31, and with a mean phonon of 21 meV the length √(ħ/2mω) is 23.4 Å. The polaron is bound by 6.5 meV, and its mass is 0.23. With the band's anisotropy, the coupling adds to the polaron's mass, to first order, as α = 0.40 would in a round band. By direction and band, the masses run from about 0.11 to 1.7 or more, so one mass stands for them only roughly.", "Holes, at a point near k = (0, 0.07, 0.15): the conductivity mass is 0.27, and α uses ⟨√m⟩² = 0.30. Summed over the polar modes, α is 0.28, and with a mean phonon of 21 meV the length √(ħ/2mω) is 25.0 Å. The polaron is bound by 5.8 meV, and its mass is 0.29. With the band's anisotropy, the coupling adds to the polaron's mass, to first order, as α = 0.33 would in a round band. By direction and band, the masses run from about 0.15 to 0.74 or more, so one mass stands for them only roughly. Another valley at L, 0.10 eV further from the gap, is left out.", "Each band within 0.12 eV of an edge is calculated out to 0.4 Å⁻¹ from it, and interpolated smoothly between the calculated directions. The conductivity mass is from the carriers' mean squared speed in those bands, by Boltzmann's weights. Their kT is set to two fifths of the phonons' energy, so that a parabolic band's current would be carried at that energy.", "For the coupling and the range of masses, a band is taken as a parabola in each direction, which understates α and the polaron's mass where it flattens further out. Where it doesn't reach the phonons' energy, the parabola is fitted where it comes nearest to that, and is rough. In the coupling, a split-off band counts by its Boltzmann factor at 300 K, or is left out if it's over 0.04 eV away and flat in some direction. A polaron's mass is the conductivity mass times the factor that Feynman's whole solution gives for the ellipsoid that best fits its band.", "With so narrow a calculated gap, ε∞ and a light band's mass can be far off, and the polarons' values with them."]}, "run_times": {"this_property": ["r²SCAN+rVV10 finite-difference Γ-point phonons with their ground state (6 atoms, 243 k-points): 37 s on 16 vCPUs (AMD EPYC).", "r²SCAN DFPT permittivity and Born charges with their ground state (6 atoms, 243 k-points, 1,125-point k-mesh for the density and further k-points of its own for the field's response): 4.5 min on 4 vCPUs (AMD EPYC).", "r²SCAN+rVV10 single point with band energies, 4 runs (6 atoms, 192 k-points): from 8 s (bands at 1 k-point) to 17 s (bands at 98 k-points) on 4 vCPUs (AMD EPYC), summing to 43 s.", "r²SCAN+rVV10 single point with band energies (6 atoms, 192 k-points, bands at 197 k-points): 10 s on 16 vCPUs (AMD EPYC).", "Together these used 33 vCPU-minutes."]}}